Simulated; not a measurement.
{"formula": "NbNiTe2", "space_group": "P2_1/c", "property": "band gap", "method": {"name": "HSE06, without phonons or spin–orbit coupling, but for the values that name the coupling", "program": "dft", "known_error": "In our tests HSE06 closed several narrow gaps, of up to 0.3 eV, and an optical one of 0.75 eV. A zero can also be false where the real crystal has a lower symmetry."}, "notes": ["The calculation keeps the crystal's symmetry, so it could miss a gap that needs orbitals or charges to order, or atoms to pair."], "structure": {"cell": {"a": 8.291, "b": 6.281, "c": 7.927, "beta": 117.95}, "sites": [["Ni", "4e", 0.1184, 0.1431, 0.0584], ["Nb", "4e", 0.0111, 0.51, 0.802], ["Te", "4e", 0.2213, 0.748, 0.625], ["Te", "4e", 0.3163, 0.2478, 0.9061]], "relaxed_in": "r²SCAN+rVV10", "starting_structure": "a calculated one from the Open Quantum Materials Database"}, "values": {"band_gap_eV": 0.0, "band_gap_with_spin_orbit_eV": 0.0}, "ground_state": {"method": "r²SCAN+rVV10", "program": "dft", "energy_above_hull_meV_per_atom": 0, "band_gap_eV": 0.0, "band_gap_with_spin_orbit_eV": 0.0, "magnetic_order": "none"}, "notes_on_the_results": {"notes": ["When HSE06 is made self-consistent with spin–orbit coupling, there is still no gap."]}, "run_times": {"this_property": ["HSE06 single point with band energies (16 atoms, 60 k-points, bands at 11 k-points): 81 s on 32 vCPUs (Intel Xeon).", "HSE06 single point (16 atoms, 60 k-points): 63 s on 32 vCPUs (Intel Xeon).", "r²SCAN+SOC single point with band energies (16 atoms, 90 k-points, with a search for the band edges over many further k-points): 2.6 min on 16 vCPUs (Intel Xeon).", "HSE06+SOC single point with band energies (16 atoms, 60 k-points, bands at 4 k-points): 39 min on 8 vCPUs (Intel Xeon).", "r²SCAN single point (16 atoms, 30 k-points): 23 s on 4 vCPUs (Intel Xeon).", "r²SCAN single point (16 atoms, 240 k-points): 29 s on 16 vCPUs (Intel Xeon).", "r²SCAN single point with band energies (16 atoms, 120 k-points, bands at 199 k-points): 47 s on 16 vCPUs (Intel Xeon).", "Together these used 7.6 vCPU-hours."]}}